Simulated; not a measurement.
{"formula": "Ag2HgSnTe2Se2", "space_group": "Fmm2", "property": "Seebeck coefficient against doping and temperature", "of": {"carriers": "holes"}, "method": {"name": "Boltzmann equation at a constant relaxation time, on r²SCAN's bands with spin–orbit coupling and without rVV10", "program": "The DFT code and BoltzTraP2 26.3.1", "known_error": "In our tests on six undoped semimetals at 300 K, it had the wrong sign in four, and missed the measured coefficients by 9 to 177 μV/K. In later tests with the DFT code on ScAs and WSi₂, whose bands overlap by over 1 eV, it had the right signs, and missed their small coefficients by up to 7 μV/K. In our tests on 18 doped crystals with gaps under 1 eV in r²SCAN, it missed 76 measured coefficients by 24 μV/K in the median, and nine in ten by under 100."}, "notes": ["BoltzTraP2 interpolated the bands from 415 k-points that symmetry leaves distinct, and misses further points near the edges by about 2 meV.", "Each mass is that of one parabolic band with as many holes and the same conductivity or Seebeck coefficient. Those are of the holes alone, and count the undoped crystal's own among them.", "The values without an axis are for grains of all orientations side by side.", "While one sign of carrier conducts, the coefficient depends on how the relaxation time changes with energy, and not on its length. The second set of values has scattering in proportion to the density of states, which in doped crystals missed measurements by more, nearly always falling short, and sometimes had the wrong sign. Among undoped semimetals it had the measured sign in CoSi, NbP, NbAs, TaAs and ScAs, but on r²SCAN's bands not in Fe₂VAl.", "Doping only moves the Fermi level in the static crystal's bands, which is crude at 10²¹ per cm³. Phonon drag and polarons are left out, and whether the crystal can be so doped or so heated isn't calculated.", "The remaining notes are on the crystal's structure and ground state.", "r²SCAN+rVV10 puts Cu's and Ag's filled d levels too high, so such a compound's gap is typically 0.6 to 1.1 eV too narrow, and can close."], "caution": "Some of these results are doubtful; see the notes after them.", "structure": {"cell": {"a": 8.687, "b": 8.952, "c": 12.519}, "sites": [["Ag", "8b", 0.25, 0.25, 0], ["Hg", "4a", 0, 0, 0.2336], ["Sn", "4a", 0, 0, 0.7296], ["Te", "8c", 0, 0.2447, 0.8641], ["Se", "8d", 0.2409, 0, 0.6086]], "relaxed_in": "r²SCAN+rVV10", "starting_structure": "a calculated one from the Open Quantum Materials Database"}, "values": {"net_doping_per_cm3": [1e+18, 1e+19, 1e+20, 1e+21], "seebeck_coefficient_microvolt_per_K": {"300 K": [-12, 97, 103, 55], "600 K": [-32, 7, 160, 92], "900 K": [-36, -21, 114, 120]}, "seebeck_coefficient_with_scattering_by_density_of_states_microvolt_per_K": {"300 K": [-66, -22, 12, 33], "600 K": [-90, -88, -31, 38], "900 K": [-85, -86, -80, 32]}, "seebeck_coefficient_by_axis_microvolt_per_K": {"a": {"300 K": [45, 131, 107, 59], "600 K": [34, 76, 183, 95], "900 K": [32, 51, 170, 119]}, "b": {"300 K": [-98, -9, 58, 61], "600 K": [-132, -122, 46, 119], "900 K": [-137, -133, -52, 160]}, "c": {"300 K": [-55, 87, 106, 36], "600 K": [-68, -34, 138, 72], "900 K": [-80, -68, 58, 103]}}, "conductivity_over_relaxation_time_1e18_per_ohm_m_s": {"300 K": [1.1, 1.3, 5.8, 36], "600 K": [3.2, 3.1, 5.4, 34], "900 K": [6.2, 6.0, 6.7, 33]}, "conductivity_over_relaxation_time_by_axis_1e18_per_ohm_m_s": {"a": {"300 K": [1.7, 2.3, 12, 84], "600 K": [4.8, 4.9, 11, 80], "900 K": [9.4, 9.4, 13, 75]}, "b": {"300 K": [0.78, 0.68, 1.5, 6.1], "600 K": [2.2, 1.9, 1.6, 6.7], "900 K": [4.3, 4.0, 2.8, 7.5]}, "c": {"300 K": [0.71, 0.75, 4.1, 18], "600 K": [2.4, 2.3, 3.6, 17], "900 K": [4.9, 4.7, 4.5, 16]}}, "undoped_seebeck_coefficient_microvolt_per_K": {"300 K": -27, "600 K": -36, "900 K": -38}, "undoped_seebeck_coefficient_with_scattering_by_density_of_states_microvolt_per_K": {"300 K": -71, "600 K": -90, "900 K": -85}, "undoped_seebeck_coefficient_by_axis_microvolt_per_K": {"a": {"300 K": 30, "600 K": 29, "900 K": 30}, "b": {"300 K": -106, "600 K": -133, "900 K": -137}, "c": {"300 K": -70, "600 K": -72, "900 K": -81}}, "undoped_conductivity_over_relaxation_time_1e18_per_ohm_m_s": {"300 K": 1.1, "600 K": 3.2, "900 K": 6.2}, "undoped_conductivity_over_relaxation_time_by_axis_1e18_per_ohm_m_s": {"a": {"300 K": 1.7, "600 K": 4.8, "900 K": 9.4}, "b": {"300 K": 0.82, "600 K": 2.3, "900 K": 4.3}, "c": {"300 K": 0.74, "600 K": 2.5, "900 K": 4.9}}, "undoped_carriers_of_each_sign_per_cm3": {"300 K": 4.6e+18, "600 K": 1.7e+19, "900 K": 4.1e+19}, "fermi_level_below_the_valence_band_top_eV": {"300 K": [0.0, 0.03, 0.12, 0.3], "600 K": [-0.03, -0.01, 0.08, 0.29], "900 K": [-0.06, -0.05, 0.03, 0.26]}, "conductivity_mass_in_electron_masses": {"300 K": [0.31, 0.34, 0.49, 0.78], "600 K": [0.49, 0.5, 0.57, 0.82], "900 K": [0.64, 0.65, 0.68, 0.86]}, "seebeck_mass_in_electron_masses": {"300 K": [0.45, 0.49, 0.81, 1.9], "600 K": [0.84, 0.86, 1.0, 1.6], "900 K": [1.2, 1.2, 1.2, 1.5]}, "highest_power_factor_over_relaxation_time_1e10_W_per_m_K2_s": {"300 K": 12, "600 K": 31, "900 K": 47}, "doping_at_that_power_factor_per_cm3": {"300 K": 8e+20, "600 K": 7e+20, "900 K": 9e+20}, "seebeck_coefficient_at_that_power_factor_microvolt_per_K": {"300 K": 64, "600 K": 107, "900 K": 128}, "with_a_coefficient_of_at_least_100_microvolt_per_K": {"highest_power_factor_over_relaxation_time_1e10_W_per_m_K2_s": {"300 K": 6.2}, "doping_at_that_power_factor_per_cm3": {"300 K": 1e+20}, "seebeck_coefficient_at_that_power_factor_microvolt_per_K": {"300 K": 100}}, "overlap_of_these_bands_eV": 0.01}, "ground_state": {"method": "r²SCAN+rVV10", "program": "dft", "energy_above_hull_meV_per_atom": 47, "magnetic_order": "none"}, "notes_on_the_results": {"notes": ["The undoped crystal's own electrons and holes change the coefficient by 10 μV/K or more up to 10¹⁹ per cm³ at 300 K, up to 10²⁰ at 600 K and up to 10²⁰ at 900 K, and the second set's often at heavier doping and lower temperature too. Those values, of which some even have their sign reversed, hang on the overlap, and on giving electrons and holes the same relaxation time. r²SCAN can close a real gap. HSE06 gives these bands a gap of 0.12 eV.", "The bands have an overlap of 0.01 eV, against a gap or overlap of under 0.05 eV without spin–orbit coupling. A narrow gap or an overlap can change much with the method, and these results with it.", "Within 0.3 eV of their top, the valence bands have maxima at a point near k = (0, 0.08, 0) (2 valleys, in one spin–orbit branch), at a point near k = (0, 0.19, 0) (2 valleys, in one spin–orbit branch, 0.09 eV lower) and at a point near k = (1, 0.06, 0) (one valley, in one spin–orbit branch, 0.21 eV lower). Here k is in the reciprocal axes of the conventional cell. Valleys with a barrier of under 15 meV between them count as one. Where the coupling parts the spins, a valley that is named for a point may lie beside it.", "If the real crystal has a gap, even HSE06 may leave it too narrow or closed, since the structure was relaxed without one, which can move the bonds that set it.", "The undoped values hang on the overlap, and the coefficient above all on the assumption that electrons and holes have the same relaxation time.", "The highest power factor is sought among the dopings of 10¹⁷ to 10²¹ per cm³ that give the coefficient the carriers' own sign, and leave the Fermi level within 0.5 eV of the overlap. At 300 K its coefficient is under 100 μV/K in size, so the carriers' own conduction of heat would leave a poor thermoelectric."]}, "run_times": {"this_property": ["r²SCAN single point, 2 runs (8 atoms): 11 s (45 k-points) and 42 s (400 k-points) on 4 vCPUs (AMD EPYC).", "r²SCAN single point with band energies, 2 runs (8 atoms, 200 k-points): 19 s (bands at 161 k-points) and 36 s (bands at 504 k-points) on 16 vCPUs (AMD EPYC).", "r²SCAN single point with band energies, 2 runs (8 atoms, 200 k-points): 28 s (bands at 12 k-points) and 28 s (bands at 14 k-points) on 4 vCPUs (AMD EPYC).", "r²SCAN+SOC single point with band energies, 4 runs (8 atoms, 245 k-points): from 33 s (bands at 33 k-points) to 89 s (bands at 194 k-points) on 16 vCPUs (AMD EPYC), summing to 4.1 min.", "BoltzTraP2, band interpolation and Boltzmann transport (8 atoms, 10 bands, 415 irreducible k-points): 12 s on 4 vCPUs (AMD EPYC).", "BoltzTraP2, band interpolation and search for valleys (8 atoms, 10 bands, 415 irreducible k-points): 9 s on 4 vCPUs (AMD EPYC).", "Together these used 89 vCPU-minutes."]}}